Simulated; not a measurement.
{"formula": "Sc6TiRh5", "space_group": "Cmmm", "property": "electric field gradients and quadrupole couplings", "method": {"name": "r²SCAN", "program": "dft", "known_error": "In our tests on 74 crystals, none a known magnet or with a U, 83 quadrupole couplings lay typically 10% from the measured ones, but small ones can be far off, and in four salts with nearly degenerate d orbitals Fe's Mössbauer splittings were mostly 1.6 to 3 times too large."}, "notes": ["The gradients are for atoms at rest. Vzz is the tensor's principal value of largest size. A coupling is the size of eQVzz/h, for the isotope's tabulated quadrupole moment Q (Stone, IAEA, INDC(NDS)-0833, 2021). A site's number counts its element's sites in the structure's order.", "The gradients are those of the magnetic state, whose order, uneven filling of the orbitals or slight distortion can give a site a gradient or an asymmetry that the structure's symmetry forbids. Where it makes a site's atoms differ, the largest is given. An NQR line leaves out the hyperfine field of that order, which would split it.", "The remaining notes are on the crystal's structure and ground state.", "r²SCAN can give a metal moments that are too large, or that the real one lacks, and can choose the wrong order."], "caution": "Some of these results are doubtful; see the notes after them.", "structure": {"cell": {"a": 4.546, "b": 13.682, "c": 6.605}, "sites": [["Sc", "4k", 0, 0, 0.2633], ["Sc", "8n", 0, 0.33, 0.2536], ["Ti", "2b", 0.5, 0, 0], ["Rh", "2c", 0.5, 0, 0.5], ["Rh", "4i", 0, 0.1618, 0], ["Rh", "4j", 0, 0.1685, 0.5]], "relaxed_in": "r²SCAN", "starting_structure": "a calculated one from the Alexandria database"}, "values": {"sites": {"Sc1": {"Vzz_1e21_V_per_m2": -1.01, "asymmetry": 0.71, "Vzz_axis": "along b", "isotope": "45Sc", "quadrupole_coupling_size_MHz": 5.39, "highest_NQR_line_MHz": 1.09}, "Sc2": {"Vzz_1e21_V_per_m2": 1.31, "asymmetry": 0.57, "Vzz_axis": "along its bonds to Rh and Ti", "isotope": "45Sc", "quadrupole_coupling_size_MHz": 6.97, "highest_NQR_line_MHz": 1.44}, "Ti": {"Vzz_1e21_V_per_m2": -3.57, "asymmetry": 0.42, "isotope": "49Ti", "quadrupole_coupling_size_MHz": 21.3, "highest_NQR_line_MHz": 4.49}, "Rh1": {"Vzz_1e21_V_per_m2": -8.84, "asymmetry": 0.36}, "Rh2": {"Vzz_1e21_V_per_m2": 6.47, "asymmetry": 0.21}, "Rh3": {"Vzz_1e21_V_per_m2": 1.87, "asymmetry": 0.74}}}, "ground_state": {"method": "r²SCAN", "program": "dft", "energy_above_hull_meV_per_atom": 66, "magnetic_order": "antiferromagnetic"}, "notes_on_the_results": {"notes": ["At Ti, Rh1, Rh2 and Rh3, a coarser mesh of k-points may change the gradient by up to a quarter, or by 0.04 × 10²¹ V/m² where it is small."]}, "run_times": {"this_property": ["r²SCAN single point with electric field gradients, 2 runs (24 atoms, spin-polarised): 46 s (216 k-points) and 1.7 min (576 k-points) on 16 vCPUs (AMD EPYC)."]}}